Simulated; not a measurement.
{"property": "hyperfine couplings of a paramagnetic defect, as ESR and ENDOR would see them", "host": "diamond", "formula": "C", "defect": "Be on a site of C next to Si on a site of C", "symbol": "Be_C–Si_C", "charge": -1, "spin_S": "1/2", "method": "Every coupling is calculated by DFT, and not measured, in the plane-wave PAW program VASP 6.6.1 (a patched build), with the tensors as in Szász, Hornos, Marsman and Gali (Phys. Rev. B 88, 075202). Each is under its method's name: the screened hybrid HSE06; DD-PBE0, an unscreened hybrid with a share of 1/ε∞ = 0.173 of exact exchange (with ε∞ from r²SCAN in our DFT code); the meta-GGA r²SCAN; or the GGA PBEsol. With less exact exchange a trapped carrier tends to spread further. The cell has 216 sites, on r²SCAN's lattice from our DFT code, with the Γ point alone, a cutoff of 400 eV and the PAW files Be_sv, C and Si_GW. The starting structure and the spin came from an earlier search over sites, shapes and spins, in r²SCAN and HSE06 in our DFT code. HSE06 relaxed it at that spin, aiming at forces under 0.05 eV/Å. Each method was then made self-consistent at that one structure and spin, from HSE06's orbitals. The contact term includes VASP's perturbative term for the core's polarisation at C, which VASP finds with a GGA's potential in every method. It leaves out the frozen core's polarisation at Si. The calculation is scalar-relativistic, with no spin–orbit coupling, and so has no g shift and no orbital term. It has no vibrations either. Nuclear spins, moments and abundances are from EasySpin's table, after Stone (IAEA INDC(NDS)-0658 and 0650).", "lab_check": "For nuclei other than transition-metal guests' own, the method passed its check against 73 measured couplings of 45 centres: HSE06's median error in a coupling's size was 7%, with 65 within 30%. DD-PBE0's was 7%, r²SCAN's 10% and PBEsol's 19%. HSE06's median error in 16 measured quadrupole couplings' sizes was 8%, and 58 of 71 centres had the point group of their source's model. Signs weren't checked, and many of the measured values were read from abstracts or from others' tables. Another 8 measured centres have no finished calculation.", "known_error": "In tests in HSE06 on a few centres, the largest coupling of the atom with the most spin changed by up to 7% in a cell twice as large (5 centres, in SiC, AlN, Si₃N₄ and HfO₂), by up to 3% with a higher cutoff and finer grids (9 centres), and by under 1% when relaxed further (10). In the first two of those tests, weaker couplings changed by up to 11% and 6%. All of those were at the Γ point. For five more centres in smaller cells of InGaZnO₄, In₂O₃ and ZnO, three of them at a mean-value point, the higher cutoff and finer grids changed none by over 4%. In narrower gaps the spin reaches further, and the errors are larger: for Se⁺ in Si, in PBEsol, 512 sites on a mesh changed the nearest Si's coupling by about 20%, and a weaker one by over a factor of two. Each PAW file was tested on a few small radicals or free ions, against all-electron X2C in PySCF in the same functional, with the coupling's operator by our own code. Each isotope below has VASP's error in a for the worst test with s-like spin, and for the worst with pure p or d spin, whose a comes from polarisation alone, where there was such a test. Those errors are percentages of the all-electron HSE06 value, and a positive one lies on the side away from zero. With p or d spin, much of r²SCAN's and PBEsol's difference from HSE06 in a is this error in the core's treatment, so b and the atoms' spins compare the functionals more fairly. The field gradients weren't tested in that way. Quadrupole couplings of B, Zn, Ga, Ge and In may be somewhat off. Searching 61 defects again, with three times the random moves, found a lower state at 7 of their 183 stable charges (4%).", "definitions": "Couplings are for H = S·A·I, with the state's whole spin S, and include the sign of the isotope's magnetic moment. The isotropic part a is the contact term. The axial part b is half of the dipolar principal value of largest size, so an axial tensor has a + 2b along its axis and a − b across it. At g = 2, 28.0 MHz splits a line by 1 mT. Vzz is the electric field gradient's principal value of largest size, and η is |Vxx − Vyy|/|Vzz|. In the methods other than HSE06, b and Vzz are from the principal values whose axes lie nearest to HSE06's. An atom's spin is the net spin, in electrons, of all the space that is nearer to it than to any other atom, so a vacancy's is shared among its neighbours. The parts by angular momentum are those within its PAW sphere, which misses much of a diffuse orbital and can take in some of a neighbour's. Places are in Å from the defect's middle. They and the axes are in the Cartesian frame of the primitive cell below. A small v is a vacancy.", "notes": ["The quadrupole coupling of Be may be somewhat too large, through its PAW file.", "In r²SCAN the a of Be is a little rough. "], "structure_in_HSE06": {"in_words": "One Be lies 0.46 Å from a 4-fold site of C, with 3 C at 1.61 Å and 1 Si at 1.86 Å. One Si lies on a 4-fold site of C, with 3 C at 1.75 Å and 1 Be at 1.86 Å. Those two atoms are 1.86 Å apart.", "atoms_as_element_x_y_z_spin": ["Be 0.54 -0.54 0.54 0.23", "Si -0.54 0.54 -0.54 0.29", "C 1.23 -1.23 -0.73 0.06", "C -0.73 -1.24 1.23 0.06", "C 1.24 0.73 1.23 0.06", "C -1.59 -0.38 -1.59 0.02", "C 0.38 1.59 -1.59 0.02", "C -1.59 1.59 0.38 0.02"]}, "spin_on_all_atoms_by_element": {"HSE06": {"Be": 0.23, "C": 0.47, "Si": 0.29}, "DD-PBE0": {"Be": 0.23, "C": 0.48, "Si": 0.28}, "r²SCAN": {"Be": 0.23, "C": 0.48, "Si": 0.29}, "PBEsol": {"Be": 0.22, "C": 0.52, "Si": 0.26}}, "isotopes": {"²⁹Si": {"I": "1/2", "γ/2π_MHz/T": -8.465, "natural_abundance_percent": 4.6832, "tests_on_radicals": {"with s-like spin": {"all_electron_a_in_HSE06_MHz": -416, "VASP's_error_percent": {"HSE06": 1, "r²SCAN": -5, "PBEsol": 2}}, "with pure p spin": {"all_electron_a_in_HSE06_MHz": -145, "VASP's_error_percent": {"HSE06": 3, "r²SCAN": -15, "PBEsol": 8}}, "VASP's_error_in_b_in_HSE06_percent": -1}}, "⁹Be": {"I": "3/2", "γ/2π_MHz/T": -5.983, "Q_barn": 0.0529, "natural_abundance_percent": 100.0, "tests_on_radicals": {"with s-like spin": {"all_electron_a_in_HSE06_MHz": -180, "VASP's_error_percent": {"HSE06": 0, "r²SCAN": -8, "PBEsol": 1}}, "VASP's_error_in_b_in_HSE06_percent": -4}}, "¹³C": {"I": "1/2", "γ/2π_MHz/T": 10.708, "natural_abundance_percent": 1.07, "tests_on_radicals": {"with s-like spin": {"all_electron_a_in_HSE06_MHz": 288, "VASP's_error_percent": {"HSE06": 1, "r²SCAN": 9, "PBEsol": 5}}, "with pure p spin": {"all_electron_a_in_HSE06_MHz": 83.2, "VASP's_error_percent": {"HSE06": 5, "r²SCAN": 40, "PBEsol": 19}}, "VASP's_error_in_b_in_HSE06_percent": 3}}}, "about_the_shells": "No symmetry was imposed on the runs. The approximate point group has those of the crystal's operations that keep the nearby atoms within 0.07 Å (0.2 Å in a flexible network, if its bonds match), and the main spins and their couplings within 15%, in HSE06 or on a mesh if one was run. Spins and tensors are averaged over it, since the supercell and its k-point often have less symmetry than the defect. Where they split like nuclei by more than that, the group found is too low. A shell is the nuclei of one element that lie about as far from the defect's middle and whose principal values match within about 5% of the largest, by symmetry or by chance. Its values are their mean, and its place, neighbours and axis are those of one of them. Only the defect's own atoms, those with the most spin and the most strongly coupled are given, and none that lies nearly as close to the defect's image in the next cell. The values are for one frozen structure, whose spin can be gathered on fewer atoms than ESR finds. A real centre that hops or tunnels between like distortions shows their average, and one on another of the host's sites may differ.", "approximate_point_group": "C3v", "shells": [{"nucleus": "²⁹Si", "count": 1, "role": "the defect's own and the one with the most spin in HSE06", "place_Å": "-0.54 0.54 -0.54", "neighbours": "3 C at 1.75 Å and 1 Be at 1.86 Å", "spin_on_each_atom": {"HSE06": 0.292, "DD-PBE0": 0.285, "r²SCAN": 0.291, "PBEsol": 0.262}, "spin_in_its_sphere_in_HSE06": {"s": 0.067, "p": 0.183, "d": 0.006}, "isotropic_a_MHz": {"HSE06": -595, "DD-PBE0": -574, "r²SCAN": -605, "PBEsol": -515}, "axial_b_MHz": {"HSE06": -61.2, "DD-PBE0": -59.8, "r²SCAN": -60.0, "PBEsol": -54.9}, "principal_values_in_HSE06_MHz": [-717, -534, -534], "axis_of_b_in_HSE06": "0.58 -0.58 0.58"}, {"nucleus": "⁹Be", "count": 1, "role": "the defect's own", "place_Å": "0.54 -0.54 0.54", "from_the_nearest_atom_with_the_most_spin_Å": 1.86, "neighbours": "3 C at 1.61 Å and 1 Si at 1.86 Å", "spin_on_each_atom": {"HSE06": 0.233, "DD-PBE0": 0.232, "r²SCAN": 0.225, "PBEsol": 0.223}, "spin_in_its_sphere_in_HSE06": {"s": 0.015, "p": 0.158}, "isotropic_a_MHz": {"HSE06": -18.3, "DD-PBE0": -18.6, "r²SCAN": -16.1, "PBEsol": -17.6}, "axial_b_MHz": {"HSE06": -5.51, "DD-PBE0": -5.45, "r²SCAN": -5.32, "PBEsol": -5.15}, "principal_values_in_HSE06_MHz": [-29.3, -12.8, -12.8], "axis_of_b_in_HSE06": "0.58 -0.58 0.58", "quadrupole_coupling_eQVzz/h_MHz": {"HSE06": 1.68, "DD-PBE0": 1.65, "r²SCAN": 1.61, "PBEsol": 1.56}, "η_in_HSE06": 0.0}, {"nucleus": "¹³C", "count": 3, "place_Å": "1.23 -1.23 -0.73", "from_the_nearest_atom_with_the_most_spin_Å": 2.51, "neighbours": "3 C at 1.51 to 1.53 Å and 1 Be at 1.61 Å", "spin_on_each_atom": {"HSE06": 0.061, "DD-PBE0": 0.061, "r²SCAN": 0.062, "PBEsol": 0.061}, "spin_in_its_sphere_in_HSE06": {"s": 0.004, "p": 0.036}, "isotropic_a_MHz": {"HSE06": 19.1, "DD-PBE0": 17.2, "r²SCAN": 22.5, "PBEsol": 12.2}, "core's_part_of_a_in_HSE06_MHz": -7.77, "axial_b_MHz": {"HSE06": 7.65, "DD-PBE0": 7.65, "r²SCAN": 8.13, "PBEsol": 7.45}, "principal_values_in_HSE06_MHz": [34.4, 11.7, 11.2], "axis_of_b_in_HSE06": "0.65 -0.65 -0.40"}, {"nucleus": "¹³C", "count": 3, "place_Å": "2.07 -2.07 0.25", "from_the_nearest_atom_with_the_most_spin_Å": 3.77, "neighbours": "4 C at 1.53 to 1.56 Å", "spin_on_each_atom": {"HSE06": 0.025, "DD-PBE0": 0.026, "r²SCAN": 0.025, "PBEsol": 0.027}, "spin_in_its_sphere_in_HSE06": {"s": 0.003, "p": 0.01}, "isotropic_a_MHz": {"HSE06": 20.1, "DD-PBE0": 20.0, "r²SCAN": 20.8, "PBEsol": 19.5}, "core's_part_of_a_in_HSE06_MHz": -1.84, "axial_b_MHz": {"HSE06": 2.95, "DD-PBE0": 2.95, "r²SCAN": 3.05, "PBEsol": 2.87}, "principal_values_in_HSE06_MHz": [26.0, 17.3, 17.1], "axis_of_b_in_HSE06": "0.55 -0.55 0.62"}, {"nucleus": "¹³C", "count": 3, "place_Å": "2.96 -2.96 -0.62", "from_the_nearest_atom_with_the_most_spin_Å": 4.95, "neighbours": "4 C at 1.53 to 1.55 Å", "spin_on_each_atom": {"HSE06": 0.016, "DD-PBE0": 0.016, "r²SCAN": 0.017, "PBEsol": 0.017}, "spin_in_its_sphere_in_HSE06": {"s": 0.003, "p": 0.009}, "isotropic_a_MHz": {"HSE06": 18.4, "DD-PBE0": 18.5, "r²SCAN": 20.3, "PBEsol": 19.1}, "core's_part_of_a_in_HSE06_MHz": -1.49, "axial_b_MHz": {"HSE06": 1.93, "DD-PBE0": 1.94, "r²SCAN": 2.03, "PBEsol": 1.91}, "principal_values_in_HSE06_MHz": [22.3, 16.7, 16.4], "axis_of_b_in_HSE06": "0.60 -0.60 -0.54"}, {"nucleus": "¹³C", "count": 3, "place_Å": "-1.59 -0.38 -1.59", "from_the_nearest_atom_with_the_most_spin_Å": 1.75, "neighbours": "3 C at 1.52 Å and 1 Si at 1.75 Å", "spin_on_each_atom": {"HSE06": 0.017, "DD-PBE0": 0.018, "r²SCAN": 0.017, "PBEsol": 0.018}, "spin_in_its_sphere_in_HSE06": {"s": 0.001, "p": 0.007}, "isotropic_a_MHz": {"HSE06": 9.6, "DD-PBE0": 9.39, "r²SCAN": 10.4, "PBEsol": 8.76}, "core's_part_of_a_in_HSE06_MHz": -1.3, "axial_b_MHz": {"HSE06": 2.24, "DD-PBE0": 2.23, "r²SCAN": 2.28, "PBEsol": 2.19}, "principal_values_in_HSE06_MHz": [14.1, 7.39, 7.32], "axis_of_b_in_HSE06": "0.69 0.25 0.69"}, {"nucleus": "¹³C", "count": 3, "place_Å": "-2.42 0.60 -2.42", "from_the_nearest_atom_with_the_most_spin_Å": 2.66, "neighbours": "4 C at 1.52 to 1.55 Å", "spin_on_each_atom": {"HSE06": 0.013, "DD-PBE0": 0.013, "r²SCAN": 0.013, "PBEsol": 0.013}, "spin_in_its_sphere_in_HSE06": {"s": 0.002, "p": 0.008}, "isotropic_a_MHz": {"HSE06": 9.84, "DD-PBE0": 9.62, "r²SCAN": 10.8, "PBEsol": 8.92}, "core's_part_of_a_in_HSE06_MHz": -1.56, "axial_b_MHz": {"HSE06": 1.76, "DD-PBE0": 1.77, "r²SCAN": 1.88, "PBEsol": 1.78}, "principal_values_in_HSE06_MHz": [13.4, 8.12, 8.03], "axis_of_b_in_HSE06": "0.60 -0.54 0.60"}, {"nucleus": "¹³C", "count": 3, "place_Å": "2.94 -1.16 1.16", "from_the_nearest_atom_with_the_most_spin_Å": 4.23, "neighbours": "4 C at 1.54 to 1.56 Å", "spin_on_each_atom": {"HSE06": 0.004, "DD-PBE0": 0.004, "r²SCAN": 0.004, "PBEsol": 0.005}, "spin_in_its_sphere_in_HSE06": {"s": 0.001, "p": 0.002}, "isotropic_a_MHz": {"HSE06": 7.65, "DD-PBE0": 7.83, "r²SCAN": 8.28, "PBEsol": 8.11}, "core's_part_of_a_in_HSE06_MHz": -0.16, "axial_b_MHz": {"HSE06": 0.63, "DD-PBE0": 0.62, "r²SCAN": 0.63, "PBEsol": 0.59}, "principal_values_in_HSE06_MHz": [8.9, 7.17, 6.87], "axis_of_b_in_HSE06": "1.00 -0.05 0.05"}], "agreement_between_methods": {"about": "Each is against HSE06. The overlap is 1 − Σ|s − s′|/Σ(|s| + |s′|) over all atoms, and is 1 where their spins are the same. The counts and the mean are over the shells above that have a principal value of 5 MHz or more in HSE06, and the mean is of the changes' sizes, in the principal value whose axis lies nearest to that of HSE06's largest.", "DD-PBE0": {"overlap_of_the_atoms'_spins": 0.99, "shells_with_the_same_sign_of_a": "8 of 8", "same_strongest_shell": true, "mean_change_in_the_largest_principal_value_percent": 2}, "r²SCAN": {"overlap_of_the_atoms'_spins": 0.99, "shells_with_the_same_sign_of_a": "8 of 8", "same_strongest_shell": true, "mean_change_in_the_largest_principal_value_percent": 7}, "PBEsol": {"overlap_of_the_atoms'_spins": 0.96, "shells_with_the_same_sign_of_a": "8 of 8", "same_strongest_shell": true, "mean_change_in_the_largest_principal_value_percent": 8}}, "host_crystal": {"space_group": "Fd-3m", "primitive_cell_Å": ["0.0000 1.7799 -1.7799", "-1.7799 -1.7799 0.0000", "0.0000 1.7799 1.7799"], "supercell_matrix": [[-3, 0, 3], [-3, 0, -3], [-3, -6, -3]], "nearest_image_Å": 10.7}, "run_times": ["a rough start in PBEsol or PBEsol+U, an HSE06 relaxation, and the couplings in HSE06 and then in the three other methods, in VASP (216 atoms): 5,662 s on 16 vCPUs (AMD EPYC)."]}